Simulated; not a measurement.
{"formula": "SrCu2Se2", "space_group": "P-3m1", "property": "band gap", "method": {"name": "HSE06, without phonons or spin–orbit coupling, but for the values that name the coupling", "program": "dft", "known_error": "In our tests on 80 compounds of Cu or Ag, HSE06 missed the measured gap by 0.35 eV on average, and was usually too narrow."}, "caution": "The crystal's structure or ground state is in some doubt; see the notes after the results.", "structure": {"cell": {"a": 4.16, "c": 7.018}, "sites": [["Sr", "1a", 0, 0, 0], ["Cu", "2d", "1/3", "2/3", 0.3707], ["Se", "2d", "1/3", "2/3", 0.7281]], "relaxed_in": "r²SCAN", "starting_structure": "a calculated one from the Alexandria database"}, "values": {"band_gap_eV": 1.66, "gap_type": "direct", "valence_top_at": "Γ", "conduction_bottom_at": "Γ", "least_direct_gap_eV": 1.66, "band_gap_with_spin_orbit_eV": 1.61}, "ground_state": {"method": "r²SCAN", "program": "dft", "energy_above_hull_meV_per_atom": 68, "band_gap_eV": 0.95, "magnetic_order": "none"}, "notes_on_the_results": {"notes": ["The gap with spin–orbit coupling is HSE06's, less the 0.05 eV that the coupling takes from the gap in r²SCAN on this structure.", "The remaining notes are on the crystal's structure and ground state.", "Another structure of this formula, one built by analogy in space group Pnma, lies 32 meV per atom below the crystal."]}, "run_times": {"this_property": ["HSE06 single point (5 atoms, 196 k-points): 16 s on 16 vCPUs (AMD EPYC).", "r²SCAN+SOC single point with band energies (5 atoms, 196 k-points, with a search for the band edges over many further k-points): 7 s on 16 vCPUs (AMD EPYC).", "Together these used 6.1 vCPU-minutes.", "Of these, the runs added for a study of the band edges with spin–orbit coupling (methods run: r²SCAN+SOC) used 1.9 vCPU-minutes.", "A calculation may also rest on runs that weren't added for it."]}}